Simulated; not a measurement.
{"formula": "Co4Ni3Pt", "space_group": "Pmma", "property": "Bader charges", "method": {"name": "r²SCAN, with Bader's analysis of the density", "program": "our DFT code", "known_error": "In our tests on over 100 crystals, our DFT code's and VASP's mean charges of an element differed by 0.01 e in the median, and by about 0.3 e at most, in perchlorates, where our DFT code's match a calculation with all the electrons."}, "notes": ["Sites are numbered by element in the order of the structure's list, and are given only where an element's atoms differ by 0.05 e or more.", "A Bader charge is not an oxidation state: in a salt it's usually smaller, and in an alloy it also counts how the atoms share the space.", "Our own script averages the atoms' charges, and gives any maximum of the density on a bond between two like atoms of a non-metal or metalloid to those atoms.", "Electrons between the atoms, as in an electride, count as an atom's unless the density has a maximum there.", "The values leave out spin–orbit coupling.", "The remaining notes are on the crystal's structure and ground state.", "r²SCAN puts the magnetic metals Cr, Fe and Co too low in energy beside many of their compounds, so one that has been made can seem unstable, most of all where that element is among its competing phases.", "r²SCAN can give a metal moments that are too large, or that the real one lacks, and can choose the wrong order."], "values": {"mean_charges_e": {"Co": 0.26, "Ni": -0.06, "Pt": -0.86}, "charges_of_unlike_sites_e": {"Ni1": -0.03, "Ni2": -0.13, "Ni3": -0.03}, "mean_basin_volumes_Å3": {"Co": 10.4, "Ni": 10.9, "Pt": 16.8}}, "structure": {"cell": {"a": 8.193, "b": 4.999, "c": 4.441}, "sites": [["Co", "4g", 0, 0.24, 0], ["Co", "4k", 0.25, 0.2402, 0.3111], ["Ni", "2c", 0, 0, 0.5], ["Ni", "2e", 0.25, 0, 0.8136], ["Ni", "2f", 0.25, 0.5, 0.8333], ["Pt", "2d", 0, 0.5, 0.5]], "relaxed_in": "r²SCAN", "starting_structure": "a calculated one from the Alexandria database"}, "ground_state": {"method": "r²SCAN", "program": "our DFT code", "energy_above_hull_meV_per_atom": 27, "magnetic_order": "ferromagnetic"}, "run_times": {"this_property": ["Our DFT code, r²SCAN single point with Bader charges (16 atoms, 480 k-points, spin-polarised): 1.7 min on 16 vCPUs (Intel Xeon)."]}}